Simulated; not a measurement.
{"material": "amorphous Sn₅₇Si₂₉W₁₄ oxide", "nominal_atomic_percent": {"O": 68.15, "Si": 9.24, "Sn": 18.15, "W": 4.46}, "how_its_cells_were_made": "The learned potential PET-MAD-S 1.6 cooled 6 melts of about 100 atoms (starting temperature 3700 to 4400 K) at 82 to 96 K/ps, with its pressure corrected to DFT's, to 45% of their starting temperature, and then to 300 K in a few ps. VASP, in r²SCAN+rVV10 without spin, then relaxed each glass's atoms and volume at 0 K. Springs kept the hot anions from pairing. So fast a quench leaves more disorder than a real glass has, and the composition may really crystallise or unmix.", "cell": "Number 3 of 6. One cell's values scatter about the glass's.", "atoms_in_the_cell": {"O": 68, "Si": 10, "Sn": 18, "W": 4}, "structure": {"method": "A learned potential's quench, last relaxed in r²SCAN+rVV10 by our DFT code.", "cubic_cell_side_angstrom": 11.133, "positions_angstrom": {"O": [[5.1, 6.21, 9.39], [4.59, 6.83, 6.79], [1.84, 2.14, 10.84], [6.45, 0.73, 7.47], [3.68, 3.72, 1.48], [5.93, 9.36, 6.99], [1.69, 6.61, 7.83], [0.05, 3.46, 3.8], [5.35, 8.9, 9.92], [1.6, 11.01, 8.75], [10.39, 1.5, 2.1], [7.82, 3.23, 6.4], [0.93, 4.54, 9.46], [10.22, 8.02, 5.63], [6.43, 4.17, 4.38], [8.85, 4.9, 4.74], [7.75, 1.1, 0.2], [2.43, 7.48, 5.2], [3.45, 9.98, 2.93], [1.97, 3.71, 5.56], [8.53, 3.57, 1.56], [5.11, 3.99, 6.76], [3.52, 9.31, 7.96], [7.99, 7.8, 4.04], [7.52, 5.3, 8.55], [1.46, 8.56, 9.67], [5.97, 10.05, 3.57], [4.71, 8.19, 4.53], [5.86, 1.97, 2.6], [2.36, 6.03, 11.12], [9.9, 1.64, 6.25], [3.43, 1.39, 7.24], [8.65, 8.36, 10.48], [9.78, 10.56, 0.43], [8.04, 10.15, 5.3], [10.19, 6.3, 2.53], [3.58, 3.52, 9.32], [7.74, 8.7, 1.74], [0.8, 2.13, 8.25], [10.59, 10.93, 3.88], [1.25, 10.47, 1.59], [8.44, 2.34, 4.01], [7.45, 10.58, 9.38], [8.42, 5.97, 11.02], [11.08, 6.99, 0.26], [4.09, 10.84, 5.31], [3.33, 9.65, 0.3], [7.52, 7.95, 8.22], [2.02, 8.0, 2.06], [5.85, 10.51, 0.63], [10.07, 3.85, 7.76], [8.33, 11.01, 2.62], [4.36, 2.82, 4.56], [2.61, 1.59, 3.33], [10.21, 8.89, 2.43], [0.79, 4.3, 1.12], [10.2, 2.89, 10.23], [1.06, 0.9, 5.57], [1.86, 5.33, 3.32], [3.88, 1.06, 1.02], [10.09, 6.59, 8.75], [8.73, 1.75, 8.46], [4.38, 0.24, 9.54], [1.05, 9.37, 7.05], [4.27, 5.54, 4.66], [9.73, 10.28, 7.69], [6.2, 3.09, 9.76], [0.21, 5.69, 5.28]], "Si": [[3.95, 6.99, 5.33], [7.87, 3.68, 4.84], [9.07, 2.69, 7.23], [5.01, 4.2, 5.17], [4.43, 9.72, 4.16], [11.07, 3.36, 8.96], [1.09, 4.53, 4.49], [2.56, 9.44, 1.69], [1.95, 9.42, 8.42], [4.7, 10.15, 10.71]], "Sn": [[9.64, 6.6, 4.42], [7.75, 10.06, 0.15], [5.37, 4.45, 8.63], [0.95, 6.64, 9.65], [2.71, 1.59, 9.17], [7.06, 1.42, 9.4], [0.84, 7.43, 6.31], [10.52, 1.71, 4.32], [0.13, 0.28, 7.27], [5.26, 7.86, 8.28], [9.26, 7.43, 1.07], [2.77, 1.89, 5.35], [2.45, 4.04, 10.96], [1.16, 6.27, 1.74], [10.35, 3.19, 1.0], [4.69, 10.92, 7.29], [7.8, 10.05, 7.44], [7.74, 1.83, 2.07]], "W": [[4.05, 2.16, 2.3], [10.63, 10.59, 2.02], [7.68, 9.55, 3.65], [8.4, 6.65, 9.29]]}}, "density": {"method": "The volume that VASP's r²SCAN+rVV10 gave after the learned potential's quench.", "known_error": "It was 4% from the measured density (root mean square) in 45 oxide glasses and dense films.", "g_per_cm3": 5.1}, "thermal_conductivity": {"method": "Calculated by the harmonic theory of Allen and Feldman, in r²SCAN+rVV10 without spin, by our plane-wave PAW DFT code. That relaxed the cell's atoms again at its volume, to 0.003 eV/Å, and found its force constants by perturbation theory, at 500 eV and Γ. They were interpolated to 4×4×4 wavevectors, with the long-ranged forces of the Born charges. A mode's diffusivity sums its couplings to the others by the heat flux, and we gave that sum's delta function a Gaussian's standard deviation of 1.2 meV, which is four spacings of the lower half of the modes. The modes have Bose–Einstein statistics, and the structure is frozen at every temperature. Anharmonicity, the long free paths of sound waves, any electrons' heat and a film's interfaces are left out.", "known_error": "It usually reads low, and it failed its check on films. For about 55 bulk oxide glasses at room temperature, it gave a median 0.8 of the measured value, and 0.65 to 1.1 for eight in ten. About a quarter of those were measured as diffusivities, which we multiplied by our own heat capacities. For 19 oxide and nitride films the median was 0.8 too, but that range was 0.5 to 1.6, and it predicted the changes between one laboratory's films no better than assuming none. In–Zn and In–Ga–Zn oxides read 0.45 to 0.75, and no oxide of Hf or Zr could be checked. Other temperatures are nearly unchecked, and the cold values can be much lower still, as Si₃N₄'s was at 100 K.", "at_300_k_w_per_m_k": 0.591, "along_x_y_and_z_at_300_k_w_per_m_k": [0.608, 0.581, 0.584], "by_temperature_w_per_m_k": {"100 K": 0.342, "150 K": 0.445, "200 K": 0.512, "250 K": 0.558, "300 K": 0.591, "400 K": 0.634, "500 K": 0.659, "600 K": 0.675}}, "dielectric_response": {"method": "Perturbation theory in r²SCAN+rVV10 by our DFT code, on a shifted 2×2×2 mesh, with the ions' part from the harmonic modes at Γ. One soft mode can dominate that part in a cell.", "known_error": "These weren't themselves checked against measurements. In 356 oxide cells both constants were a median 2% above those of a method in VASP, whose static constant erred by about 25% against measured oxides. That one was 1.6 to 1.8 times too high for five of nine films with much La or Zr, and only 0.4 to 0.6 of the four highest measured constants, those of Nb₂O₅, SrTa₂O₆, LaLuO₃ and a bismuth borate.", "electronic_dielectric_constant": 3.38, "static_dielectric_constant": 9.66, "mean_born_charges_e": {"O": -1.88, "Si": 3.54, "Sn": 4.03, "W": 5.02}}, "run_times": ["r²SCAN+rVV10 relaxation, perturbation theory with a field and Allen–Feldman sums in our DFT code (100 atoms): 596 s on 16 vCPUs (AMD EPYC)."]}